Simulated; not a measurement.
{"film": "amorphous InGaZnO₄ (cooled at 3 K/ps)", "defect": "an oxygen vacancy", "method": "Plane-wave PAW DFT in VASP 6.6.1, with the potentials In_d, Ga_d_GW, Zn, O and H, at 450 eV, in a periodic amorphous cell of about 72 metal atoms, made self-consistent at the one k-point (¼, ¼, ¼). Each run begins with a rough one in PBEsol, which in a charged cell gives a BRMIX warning, as it starts from neutral atoms. Every run is a single point at a structure that r²SCAN relaxed in our DFT code, in a cell that a learned potential had quenched. A defect's structure is a minimum from a search about one site. It needn't be the lowest there, nor its charge the stable one. The cell has one defect for about 100 O, and a uniform background cancels any charge. Its O are matched to the perfect film's by the least movement, which also names any vacant site, and a distance from the defect is from the nearest of that site and its H. The O K edge is the absorption of X-rays by one O's 1s electron, in the dipole approximation, as the mean of three polarisations. The cell is made self-consistent, without spin, with a whole 1s electron or half of one taken from that O and from the cell, in the meta-GGA r²SCAN or LAK. With that density held, the empty levels are found at four special k-points. A line's energy is its level, plus the cost in total energy of the whole hole in the same functional, plus one constant for each method, which puts crystalline ZnO's highest peak at 537.6 eV, the median of seven published spectra, which span 1.1 eV. Lines are Gaussians, 1 eV wide at half height, and there are no vibrations or excitations of a second electron. Everything is for 528 to 548 eV. The edge is where the cross-section first reaches 0.25 Mb, the mean energy is weighted by it, and a peak is a maximum that stands out by 3% of the highest. An initial-state shift is the depth of r²SCAN's 1s level with no hole, less the mean in the perfect cell. For that, the levels of the half of the atoms that lie furthest from the defect are aligned with the perfect cell's. The O is the hydroxyl's, or at a vacancy the one within 4 Å whose level the vacancy changes most, up or down. It's compared with the O at the same site of the perfect film. A film's spectrum would be the mean over all its O. In, Ga and Zn count as bonded to O within 2.65, 2.35 and 2.5 Å, and to H within 2.45, 2.2 and 2.25, and H to O within 1.3.", "film's_making": "The film is modelled by 8 cubic, periodic and stoichiometric cells of 168 atoms, with no surface and no hydrogen of their own. A learned potential cooled each from a melt, at 3 K/ps from 1,900 to 700 K, at no pressure. r²SCAN relaxed the cells to zero pressure, though a cube keeps a shear stress of about 1 GPa, and aged them: it put a vacancy (neutral, and +2) or a proton at each O, or a hydride beside each metal atom, relaxed, undid that and relaxed again, and kept any form that was over 0.04 eV lower with no O–O or metal–metal bond. A wider search can still find lower ones. A sputtered or ALD film isn't made so, and its structure may differ.", "known_errors": "At three sites in r²SCAN with a whole hole, a 3×3×3 mesh in place of the four k-points changed the cross-section by 1% on average, and moved the edge and peaks by at most 0.1 eV, though a faint peak can come or go. No larger cell was tried, and no second code has repeated a spectrum.", "lab_check": "Six measured peaks of crystalline β-Ga₂O₃, In₂O₃ and Mg(OH)₂ were compared with our nearest ones. On the scale that we had fixed beforehand, from the highest peaks of ZnO and MgO, r²SCAN's with a whole hole were 1.0 eV off on average, or 30% of the peaks' spacing, which misses our bar of 15%. That matched different peaks of MgO, so after seeing the spectra we set the scale here on ZnO alone. On it the miss is 0.5 eV (15%) with a whole hole in either functional, which is no fresh test. Half a hole does as well on the oxides, but gives no separate first peak in the hydroxide. The heights weren't checked, and we found no measured spectrum of a film like these or of a defect.", "series": "O K edges: oxygen vacancies in amorphous InGaZnO₄ (cooled at 3 K/ps)", "cell": {"name": "cell 2, site 106", "atoms_with_no_defect": "In24 Ga24 Zn24 O96", "side_Å": 12.95, "film's_density_g/cm³": 5.88}, "charge": "0", "metals_about_the_vacant_site_in_the_perfect_film": "GaZn2", "atoms_within_4_Å_of_the_defect_or_described_below,_by_their_numbers_in_this_cell,_xyz_in_Å": "the vacant site: 0.00 0.00 0.00; Zn 65: 0.84 -1.06 0.63; Ga 29: 0.16 1.51 0.73; Zn 66: -0.46 0.53 -1.79; O 103: 0.31 -2.54 -0.59; O 123: -2.19 0.97 -1.17; O 126: 2.78 -0.82 0.39; O 143: 1.04 1.39 2.43; O 84: 1.20 1.12 -2.52; O 119: 0.19 -1.82 2.55; O 138: -1.20 2.63 1.40; Zn 48: -1.55 -2.71 -0.75; O 129: 0.87 3.10 -0.16; O 124: -2.43 -2.10 1.09; Zn 68: 0.33 -0.11 3.45; In 13: -3.45 -0.50 -0.05; In 17: 3.33 -0.07 -1.48; O 72: -1.36 -0.61 -3.39; Ga 41: 1.40 -3.08 -1.96; Ga 36: -1.48 -2.59 2.65", "about_this_form": ["The perfect film here is a lower form of the cell, to which the search for this defect led."], "O": "atom 123", "is": "the most changed O within 4 Å", "neighbours_(and_how_many_O_each_metal_has)": "Ga at 1.82 Å (4 O), Zn at 1.89 Å (3 O), In at 2.23 Å (6 O)", "from_the_defect_Å": 2.67, "in_the_perfect_film": "Ga at 1.80 Å (4 O), Zn at 1.93 Å (4 O), In at 2.21 Å (6 O)", "moved_from_there_Å": 0.11, "initial-state_shift_in_r²SCAN_eV": -0.13, "of_which_the_change_from_the_perfect_film_eV": 0.32, "absorption_in_the_perfect_film": {"cross-section_in_Mb_at_every_0.5_eV_from_528_eV": {"r²SCAN, whole hole": "0.00 0.00 0.00 0.00 0.00 0.02 0.07 0.13 0.24 0.48 0.84 1.05 1.07 1.01 0.78 0.63 0.61 0.63 0.70 0.75 0.72 0.66 0.59 0.51 0.48 0.50 0.49 0.44 0.43 0.42 0.41 0.41 0.42 0.43 0.41 0.38 0.41 0.45 0.45 0.42 0.41", "r²SCAN, half a hole": "0.00 0.00 0.00 0.00 0.02 0.05 0.09 0.14 0.25 0.43 0.67 0.90 1.10 1.09 0.88 0.78 0.73 0.77 0.90 0.92 0.87 0.81 0.74 0.67 0.63 0.63 0.56 0.53 0.53 0.52 0.50 0.50 0.51 0.48 0.44 0.46 0.52 0.52 0.49 0.47 0.50", "LAK, whole hole": "0.00 0.00 0.00 0.00 0.01 0.03 0.07 0.14 0.26 0.53 0.89 1.05 1.06 0.98 0.74 0.61 0.60 0.60 0.64 0.70 0.66 0.62 0.57 0.51 0.48 0.49 0.48 0.43 0.42 0.41 0.40 0.40 0.42 0.43 0.41 0.38 0.41 0.44 0.43 0.40 0.40"}, "peaks_in_eV_(and_Mb)": {"r²SCAN, whole hole": "533.8 (1.08), 537.5 (0.75), 546.6 (0.46)", "r²SCAN, half a hole": "534.2 (1.14), 537.3 (0.93), 546.3 (0.52)", "LAK, whole hole": "533.8 (1.06), 537.5 (0.70), 546.5 (0.44)"}, "edge_eV": {"r²SCAN, whole hole": 532.03, "r²SCAN, half a hole": 532.01, "LAK, whole hole": 531.97}, "mean_energy_eV": {"r²SCAN, whole hole": 538.73, "r²SCAN, half a hole": 538.98, "LAK, whole hole": 538.69}}, "absorption_with_the_defect": {"cross-section_in_Mb_at_every_0.5_eV_from_528_eV": {"r²SCAN, whole hole": "0.00 0.00 0.00 0.00 0.00 0.02 0.08 0.17 0.31 0.56 0.86 1.05 1.14 1.09 0.82 0.62 0.60 0.61 0.54 0.55 0.60 0.56 0.51 0.48 0.48 0.50 0.54 0.55 0.52 0.48 0.47 0.43 0.40 0.39 0.38 0.36 0.39 0.43 0.45 0.43 0.41", "r²SCAN, half a hole": "0.00 0.00 0.00 0.00 0.02 0.06 0.12 0.21 0.34 0.51 0.67 0.89 1.19 1.25 0.96 0.83 0.82 0.75 0.70 0.72 0.71 0.66 0.62 0.62 0.60 0.61 0.63 0.62 0.61 0.61 0.58 0.52 0.48 0.45 0.42 0.44 0.48 0.51 0.50 0.47 0.47", "LAK, whole hole": "0.00 0.00 0.00 0.00 0.00 0.03 0.09 0.19 0.34 0.61 0.89 1.04 1.12 1.03 0.77 0.60 0.58 0.56 0.49 0.52 0.57 0.53 0.49 0.47 0.48 0.50 0.54 0.55 0.51 0.47 0.45 0.42 0.39 0.39 0.37 0.36 0.39 0.43 0.44 0.41 0.40"}, "peaks_in_eV_(and_Mb)": {"r²SCAN, whole hole": "534.1 (1.15), 538.0 (0.60), 541.3 (0.55), 547.0 (0.45)", "r²SCAN, half a hole": "534.3 (1.28), 546.6 (0.51)", "LAK, whole hole": "534.0 (1.12), 538.0 (0.57), 541.3 (0.56), 546.9 (0.44)"}, "edge_eV": {"r²SCAN, whole hole": 531.8, "r²SCAN, half a hole": 531.67, "LAK, whole hole": 531.73}, "mean_energy_eV": {"r²SCAN, whole hole": 538.67, "r²SCAN, half a hole": 538.85, "LAK, whole hole": 538.63}}, "change_from_the_perfect_film_eV": {"edge": {"r²SCAN, whole hole": -0.22, "r²SCAN, half a hole": -0.34, "LAK, whole hole": -0.25}, "mean energy": {"r²SCAN, whole hole": -0.05, "r²SCAN, half a hole": -0.12, "LAK, whole hole": -0.06}}, "run_times": ["r²SCAN ground state, with core levels and field gradients, in VASP, 2 runs (167 to 168 atoms): 559 to 644 s each on 16 vCPUs (AMD EPYC).", "r²SCAN single point with a core hole, and its absorption at that density, in VASP, 2 runs (167 to 168 atoms): 2,246 to 2,386 s each on 16 vCPUs (Intel Xeon).", "r²SCAN single point with half a core hole, and its absorption at that density, in VASP, 2 runs (167 to 168 atoms): 1,926 to 2,136 s each on 16 vCPUs (AMD EPYC, Intel Xeon).", "LAK single point with a core hole, and its absorption at that density, in VASP, 2 runs (167 to 168 atoms): 2,012 to 2,739 s each on 16 vCPUs (AMD EPYC, Intel Xeon).", "LAK ground state, with core levels and field gradients, in VASP, 2 runs (167 to 168 atoms): 890 to 1,220 s each on 16 vCPUs (AMD EPYC, Intel Xeon)."]}